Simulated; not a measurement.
{"title": "Diffusion of Au through Re, by vacancies", "series": ["Au in elemental metals, on the host's site", "Guests in Re, on the host's site"], "method": "Plane-wave PAW DFT in our DFT code, in a neutral periodic cell of the ideal crystal, of fixed size, at 0 K, with no zero-point energy or spin–orbit coupling. The learned potential PET-OMat-S 1.0 proposed starting structures, and gives none of the values. r²SCAN relaxed them with quicker settings: a 2×2×2 k-mesh, a smearing of 0.2 eV, coarser grids, larger cores for a host's late metals, and plane waves that fade out around 390 eV. r²SCAN's energies are single points at those structures, on a 6×6×5 mesh (interpolated from a coarser one) with that cutoff at 450 eV and a search for lower electronic and magnetic states, and are extrapolated from a smearing of 0.1 eV to none. PBEsol, RPBE and optB86b-vdW gave single points on the coarse mesh, with spin only where r²SCAN has moments and with those structures stretched to each one's own lattice, and take r²SCAN's correction for the mesh.", "search": "The potential found 7 forms and tried 28 paths between them. r²SCAN then made 8 relaxations, screened the saddles that could matter by single points, and made 12 climbing-image elastic bands, from bent starts. No saddle's vibrations were calculated. The search allows one vacancy, within 5.0 Å of the guest, and at most one host atom on a wrong site, so it leaves out clusters of vacancies. This is diffusion through the perfect lattice, while in a real film grain boundaries are often much faster.", "definitions": "The migration barrier is the highest saddle of the lowest path found on which the guest can travel without end, over the defect's lowest form. The pair has to travel as a whole, so the vacancy must also get round the guest, or leave it and come back. A binding energy is positive where the two attract. The activation energies are the highest saddle over the lone guest on its site, with and without the cost of making the vacancy, and hold at low temperature while few guests are paired. But where a vacancy costs less than the binding energy, most guests on these sites are paired in equilibrium, so the one with equilibrium vacancies counts from the pair, and equals the migration barrier. Clusters aren't allowed for. A guest that prefers another sort of site has to pay that difference too. A removed host atom joins the host. A relaxation volume is by how much the defect would swell the crystal at a fixed shape (which the bulk modulus also assumes), and directions are on the conventional cell's three axes.", "known_errors": "Against measurements, the main method's activation energies were 7% off on average (0.23 eV, and at worst 32% too low, for Pt in Pt) for self-diffusion in 9 metals, and 6% off on average (0.22 eV, and at worst 17% too high, for Al in Zr) for 14 solutes in Ni, W, Ti and Zr. Differences between guests in one host were off by 0.28 eV, which is 74% of their mean size, and 10 of the 11 over 0.3 eV had the right sign. That misses our mark for the differences. The barrier wasn't checked apart from the other terms. In tests, a final mesh 1.6 times as dense moved 9 barriers by 0.01 eV on average (0.4% of their size, and 0.03 eV at most), and 21 vacancies' formation energies by 0.03 eV on average (1.4% of their size, and 0.13 eV at most). Cells of twice the size moved 14 barriers by 0.09 eV on average (3.0% of their size, and 0.39 eV at most), and 12 vacancies' formation energies by 0.07 eV on average (2.3% of their size, and 0.29 eV at most). VASP in our DFT code's place moved 7 barriers by 0.01 eV on average (0.3% of their size, and 0.02 eV at most), and 4 vacancies' formation energies by 0.01 eV on average (0.3% of their size, and 0.02 eV at most). The search can miss a lower path or form. Of 53 routes that a test searched again, twice as hard and with other potentials, 4 ended with a saddle or a resting form over 0.1 eV lower, and 2 with one that much higher, by up to 23% of the barrier. Binding energies are less sure in proportion. The denser mesh moved 7 of them by 0.03 eV on average (9% of their size, and 0.06 eV at most), and the larger cells moved 10 by 0.04 eV (10%, and 0.14 eV at most).", "host": {"name": "Re", "structure": "hexagonal close-packed", "space_group": "P6_3/mmc (194)", "r²SCAN lattice constants, Å": [2.759, 2.759, 4.46], "r²SCAN bulk modulus, GPa": 387, "supercell": "96 sites, at least 11.04 Å from their images"}, "values": {"migration barrier, eV": {"r²SCAN": 1.91, "PBEsol": 1.93, "RPBE": 1.79, "optB86b-vdW": 1.86}, "vacancy's formation energy, eV": {"r²SCAN": 3.25, "PBEsol": 3.49, "RPBE": 3.13, "optB86b-vdW": 3.33}, "activation energy with equilibrium vacancies, eV": {"r²SCAN": 4.91, "PBEsol": 5.15, "RPBE": 4.64, "optB86b-vdW": 4.92}, "binding energy of the lowest pair, eV": {"r²SCAN": 0.25, "PBEsol": 0.27, "RPBE": 0.27, "optB86b-vdW": 0.27}, "activation energy at a fixed concentration of vacancies, eV": {"r²SCAN": 1.65, "PBEsol": 1.66, "RPBE": 1.51, "optB86b-vdW": 1.59}, "r²SCAN binding energy of a pair 4.78 Å apart, partly with the quicker settings, eV": 0.06, "the path's highest hop that moves the guest": {"in which": "the guest moves 2.62 Å", "its top over the lowest pair, eV": {"r²SCAN": 1.79, "PBEsol": 1.87, "RPBE": 1.62, "optB86b-vdW": 1.71}}, "directions": "That barrier is for travel within the (0 0 1) plane or any equivalent. A vacancy that goes further than 5.0 Å from the guest wasn't tried, and might open more directions at that barrier.", "migration barrier in all three dimensions (an upper bound), eV": {"r²SCAN": 2.12, "PBEsol": 2.16, "RPBE": 2.01, "optB86b-vdW": 2.08}, "agreement": "r²SCAN, PBEsol, RPBE and optB86b-vdW put the migration barrier from 1.79 to 1.93 eV, a spread of 7% of r²SCAN's value."}, "rates": {"about": "Each is log₁₀ of a rate in s⁻¹, as ν exp(−E/kT) with that functional's energy. ν is 2.6 THz, the frequency in a sine-shaped well of the limiting hop's r²SCAN height, length and mass. That leaves out the entropy and the number of equivalent hops, which can add two or more decades, and an error of 0.1 eV is 0.75 decades at 400 °C.", "one pair's passages over the highest saddle": {"100 °C": {"r²SCAN": -13.3, "PBEsol": -13.7, "RPBE": -11.7, "optB86b-vdW": -12.7}, "400 °C": {"r²SCAN": -1.9, "PBEsol": -2.1, "RPBE": -1.0, "optB86b-vdW": -1.5}, "800 °C": {"r²SCAN": 3.5, "PBEsol": 3.3, "RPBE": 4.0, "optB86b-vdW": 3.7}}, "one guest atom's, with equilibrium vacancies": {"100 °C": {"r²SCAN": -53.8, "PBEsol": -57.2, "RPBE": -50.3, "optB86b-vdW": -54.0}, "400 °C": {"r²SCAN": -24.3, "PBEsol": -26.2, "RPBE": -22.3, "optB86b-vdW": -24.4}, "800 °C": {"r²SCAN": -10.6, "PBEsol": -11.8, "RPBE": -9.4, "optB86b-vdW": -10.7}}}, "the lowest form, in r²SCAN": {"form": "The guest is on a site of Re, 0.05 Å from its centre. Empty site: Re (2.7 Å from the guest).", "guest's nearest atoms' distances, Å": {"Re": [2.74, 2.74, 2.74, 2.75, 2.75, 2.77, 2.77, 2.77, 2.78, 2.81, 2.83]}, "guest's Bader charge, e": -0.77, "guest's Bader volume, Å³": 17.5, "guest's moment, μB": 0.0, "relaxation volume, Å³": -3.4, "atoms around the guest (x y z from it, Å)": "Re 1.35 -2.38 0.00; Re 1.39 -0.77 2.24; Re 1.39 -0.77 -2.24; Re -0.05 1.61 -2.23; Re -0.05 1.61 2.24; Re 1.34 2.42 0.00; Re -1.43 -0.80 -2.24; Re -1.43 -0.80 2.24; Re -1.46 -2.37 0.00; Re -1.42 2.43 0.00; Re -2.83 -0.01 0.00"}, "the highest saddle, in r²SCAN": {"on a hop in which": "an atom of Re moves 2.69 Å", "that atom's nearest atoms' distances, Å": {"Re": [2.52, 2.52, 2.55, 2.55, 3.01, 3.02, 3.03, 3.03]}, "guest's nearest atoms' distances, Å": {"Re": [2.76, 2.76, 2.76, 2.76, 2.76, 2.76, 2.79, 2.79, 2.81, 2.81, 2.81, 3.41]}, "guest's Bader charge, e": -0.72, "guest's Bader volume, Å³": 17.1, "guest's moment, μB": 0.0, "relaxation volume, Å³": -1.5, "atoms around the guest (x y z from it, Å)": "Re 2.76 -0.02 -0.03; Re 1.40 -2.38 -0.03; Re -1.53 -0.82 2.15; Re -0.06 1.73 2.15; Re 1.34 2.42 -0.03; Re -1.42 -2.37 -0.03; Re 0.00 1.61 -2.28; Re -1.40 -0.81 -2.28; Re -2.81 0.01 -0.06; Re -1.41 2.43 -0.06; Re 1.36 -0.79 -2.33; Re 0.70 -0.41 3.31"}, "path": {"about": "Energies here are r²SCAN's with the quicker settings, over form A, which is the lowest with the final ones. These hops can be repeated without end, and each round advances the guest by 1.38 Å along [1 0 0] on average.", "forms": {"A": {"energy, eV": 0.0, "form": "The guest is on a site of Re, 0.05 Å from its centre. Empty site: Re (2.7 Å from the guest)."}, "B": {"energy, eV": 0.07, "form": "The guest is on a site of Re, 0.06 Å from its centre. Empty site: Re (2.7 Å from the guest)."}, "C": {"energy, eV": 0.12, "form": "The guest is on a site of Re, 0.03 Å from its centre. Empty site: Re (4.5 Å from the guest)."}}, "hops": [{"from": "B", "to": "C", "in which": "an atom of Re moves 2.69 Å", "top, eV": 2.0}, {"from": "C", "to": "B", "in which": "an atom of Re moves 2.69 Å", "top, eV": 2.0}, {"from": "B", "to": "B", "in which": "the guest moves 2.62 Å", "top, eV": 1.85}]}, "run_times": ["r²SCAN relaxation of the perfect supercell, in our DFT code (96 atoms): 49 s on 16 vCPUs (AMD EPYC).", "r²SCAN single points at the full cutoff, on the fine mesh with a search for lower electronic states, and on the coarse mesh, in our DFT code, 11 runs (95 to 96 atoms): 520 to 2,554 s each on 16 vCPUs (AMD EPYC, Intel Xeon).", "single points in PBEsol, RPBE, optB86b-vdW, in our DFT code, 4 runs (95 to 96 atoms): 114 to 5,041 s each on 8 vCPUs (AMD EPYC, Intel Xeon).", "relaxations of a reference crystal or molecule in each functional, in our DFT code, 4 runs (1 to 2 atoms): 7 to 14 s each on 8 vCPUs (AMD EPYC, Intel Xeon).", "a search for forms and paths with the learned potential PET-OMat-S 1.0, which only proposes structures (95 atoms): 119 s on 8 vCPUs (Intel Xeon).", "a stretch of the search for the lowest path, which is many r²SCAN relaxations and elastic bands, in our DFT code (95 atoms): 2,116 s on 16 vCPUs (AMD EPYC).", "a search for single sites' forms with the learned potential PET-OMat-S 1.0, which only proposes structures, 2 runs (95 to 96 atoms): 70 to 129 s each on 4 vCPUs (AMD EPYC).", "r²SCAN relaxations of one site, in our DFT code, 2 runs (95 to 96 atoms): 41 to 159 s each on 8 vCPUs (AMD EPYC, Intel Xeon)."]}